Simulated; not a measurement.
{"formula": "H3PO4", "space_group": "P2_1/c", "property": "relaxed structure and ground state", "method": {"name": "PBEsol", "program": "dft", "in_general": "The crystal is relaxed with density functional theory in a plane-wave PAW code, using PBEsol, a GGA functional, with spin. DFT starts from a learned potential's guess (PET-MAD or PET-OMat) where that lies near the starting structure, and from the starting structure too where the guess goes far. A few collinear magnetic orders are tried wherever a moment survives, and the relaxation keeps the starting symmetry unless such an order lowers it. All this is at 0 K, for perfectly ordered crystals, without zero-point energy, spin–orbit coupling, a Hubbard U or long-range dispersion forces."}, "values": {"volume_Å3_per_atom": 10.49, "density_g_per_cm3": 1.94, "formation_energy_eV_per_atom": -1.622, "band_gap_eV": 6.03, "least_direct_gap_eV": 6.03, "magnetic_order": "none"}, "structure": {"cell": {"a": 5.931, "b": 4.719, "c": 12.097, "beta": 97.67}, "sites": [["H", "4e", -0.001, 0.138, 0.318], ["H", "4e", 0.2206, 0.0798, 0.9268], ["H", "4e", 0.3747, -0.0162, 0.6723], ["P", "4e", 0.29, 0.6767, 0.8519], ["O", "4e", 0.1636, 0.111, 0.3631], ["O", "4e", 0.2243, 0.6939, 0.2365], ["O", "4e", 0.2272, 0.627, 0.4467], ["O", "4e", 0.4519, 0.1188, 0.6217]], "relaxed_in": "PBEsol", "starting_structure": "a calculated one from the Materials Project", "before_relaxation": {"space_group": "P2_1/c", "cell": {"a": 5.748, "b": 4.732, "c": 11.495, "beta": 95.8}, "sites": [["H", "4e", 0.0158, 0.1349, 0.3232], ["H", "4e", 0.2243, 0.0757, 0.9522], ["H", "4e", 0.3652, 0.0075, 0.6711], ["P", "4e", 0.2914, 0.6886, 0.8609], ["O", "4e", 0.1715, 0.1027, 0.3732], ["O", "4e", 0.2171, 0.6781, 0.2443], ["O", "4e", 0.2274, 0.6299, 0.4655], ["O", "4e", 0.4427, 0.1413, 0.618]]}}, "notes_on_the_results": {"notes": ["Relaxed H₃PO₄: space group P2_1/c, 32 atoms in the primitive cell, 10.49 Å³ per atom, 1.94 g/cm³", "Neighbours: H1 has 1 O at 1.06 Å, and faces 1 O at 1.42 Å (O–H···O 175°). H2 and H3 have 1 O at 1.01 to 1.03 Å, and face 1 O at 1.51 to 1.66 Å (O–H···O 164 to 170°). P has 4 O at 1.53 to 1.57 Å. O1, O3 and O4 have 1 H at 1.01 to 1.06 Å and 1 P at 1.55 to 1.57 Å. O2 has 1 H at 1.42 Å on another atom and 1 P at 1.53 Å.", "The strongest bonds, judged by their lengths, form separate H₃PO₄ groups, and the shortest contact between those is H–O at 1.42 Å. Between atoms other than H it is O–O at 2.48 Å.", "Formation energy: −1.622 eV per atom, from H₂ molecules, black P (space group Cmce; measured enthalpies usually start from red P or else from white P, which lies higher) and O₂ molecules.", "Magnetism: no moments survive from a start with parallel spins.", "Band gap (PBEsol): 6.03 eV, direct, at Γ."]}, "run_times": {"this_calculation": ["The learned potential PET-MAD, first guess at the structure, which DFT may not use (32 atoms): 15 s on 4 vCPUs (Intel Xeon).", "PBEsol single point (32 atoms, 32 k-points, spin-polarised): 34 s on 4 vCPUs (Intel Xeon).", "PBEsol relaxation, 2 runs (32 atoms): 8 s (120 k-points, 2 steps) and 10 s (32 k-points, 13 steps) on 16 vCPUs (Intel Xeon).", "PBEsol single point with band energies (32 atoms, 32 k-points, bands at 88 k-points): 9 s on 16 vCPUs (AMD EPYC).", "PBEsol single point with band energies (32 atoms, 32 k-points, bands at 5 k-points): 21 s on 4 vCPUs (Intel Xeon).", "Together these used 12 vCPU-minutes."]}}